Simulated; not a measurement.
{"formula": "Ba5Nb4O15", "space_group": "P-3m1", "property": "relaxed structure and ground state", "method": {"name": "PBE", "program": "dft", "in_general": "The crystal is relaxed with density functional theory in a plane-wave PAW code, using PBE, a GGA functional, with spin. DFT starts from a learned potential's guess (PET-MAD or PET-OMat) where that lies near the starting structure, and from the starting structure too where the guess goes far. A few collinear magnetic orders are tried wherever a moment survives, and the relaxation keeps the starting symmetry unless such an order lowers it. All this is at 0 K, for perfectly ordered crystals, without zero-point energy, spin–orbit coupling, a Hubbard U or long-range dispersion forces."}, "structure": {"cell": {"a": 5.845, "c": 11.914}, "sites": [["Ba", "1a", 0, 0, 0], ["Ba", "2d", "1/3", "2/3", 0.2082], ["Ba", "2d", "1/3", "2/3", 0.5703], ["Nb", "2c", 0, 0, 0.3163], ["Nb", "2d", "1/3", "2/3", 0.8951], ["O", "3e", 0.5, 0, 0], ["O", "6i", 0.1633, 0.8367, 0.3866], ["O", "6i", 0.1697, 0.8303, 0.8086]], "relaxed_in": "PBE", "starting_structure": "a measured one from the Crystallography Open Database", "before_relaxation": {"space_group": "P-3m1", "cell": {"a": 5.795, "c": 11.788}, "sites": [["Ba", "1a", 0, 0, 0], ["Ba", "2d", "1/3", "2/3", 0.2086], ["Ba", "2d", "1/3", "2/3", 0.5728], ["Nb", "2c", 0, 0, 0.3187], ["Nb", "2d", "1/3", "2/3", 0.8959], ["O", "3e", 0.5, 0, 0], ["O", "6i", 0.163, 0.837, 0.3858], ["O", "6i", 0.1707, 0.8293, 0.8065]]}}, "values": {"volume_Å3_per_atom": 14.69, "density_g_per_cm3": 6.12, "formation_energy_eV_per_atom": -2.926, "band_gap_eV": 2.77, "least_direct_gap_eV": 2.77, "magnetic_order": "none"}, "measured": ["Measured at 298 K: a = 5.795 Å and c = 11.788 Å (Hojamberdiev et al., Dalton Transactions, 2016; COD 7039788). The relaxed volume is 2.8% larger. In the measured cell, the relaxed fractional coordinates put every atom within 0.03 Å of its measured place."], "notes_on_the_results": {"notes": ["Relaxed Ba₅Nb₄O₁₅: space group P-3m1, 24 atoms in the primitive cell, 14.69 Å³ per atom, 6.12 g/cm³", "Neighbours: Ba1 and Ba2 have 12 O at 2.73 to 3.00 Å [BaO₁₂ cuboctahedron]. Ba3 has 12 O (3 at 2.78, 6 at 2.97 and 3 at 3.29 Å) [BaO₁₂ anticuboctahedron]. Nb1 has 6 O (3 at 1.85 and 3 at 2.27 Å) [NbO₆ octahedron, uneven bonds, angles 82 to 101°]. Nb2 has 6 O (3 at 1.95 and 3 at 2.10 Å) [NbO₆ octahedron, angles 88 to 95°]. O1 has 2 Nb at 2.10 Å (180° apart) and 4 Ba (2 at 2.92 and 2 at 3.00 Å). O2 has 1 Nb at 1.85 Å and 4 Ba (1 at 2.73, 1 at 2.78 and 2 at 2.97 Å). O3 has 2 Nb at 1.95 and 2.27 Å (171° apart) and 4 Ba (1 at 2.86, 2 at 2.93 and 1 at 3.29 Å). The shortest Ba–Nb distance is 3.59 Å and Ba–Ba 3.77 Å.", "Formation energy: −2.926 eV per atom, from bcc Ba (space group Im-3m), bcc Nb (space group Im-3m) and O₂ molecules.", "Magnetism: no moments survive from a start with parallel spins.", "Band gap (PBE): 2.77 eV, direct, at Γ. The valence bands are as high at A, to within 0.01 eV."]}, "run_times": {"this_calculation": ["PBE single point, 2 runs (24 atoms): 10 s (196 k-points) and 18 s (36 k-points, spin-polarised) on 4 vCPUs (AMD EPYC).", "PBE relaxation (24 atoms, 36 k-points, 6 steps): 26 s on 4 vCPUs (AMD EPYC).", "PBE single point with band energies (24 atoms, 36 k-points, bands at 46 k-points): 5 s on 16 vCPUs (AMD EPYC).", "PBE single point with band energies (24 atoms, 36 k-points, bands at 24 k-points): 10 s on 4 vCPUs (AMD EPYC).", "Together these used 5.6 vCPU-minutes."]}}